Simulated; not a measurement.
{"formula": "Sr5Sn2Bi6", "space_group": "Pbam", "property": "electric field gradients and quadrupole couplings", "method": {"name": "r²SCAN+rVV10", "program": "dft", "known_error": "In our tests on 74 crystals, 83 quadrupole couplings of various elements lay typically 10% from the measured ones, and within 25% four times in five, though small ones can be far off."}, "notes": ["The gradients are for atoms at rest. Vzz is the tensor's principal value of largest size. A coupling is the size of eQVzz/h, for the isotope's tabulated quadrupole moment Q (Stone, IAEA, INDC(NDS)-0833, 2021, and for Bi arXiv:2503.19488). A site's number counts its element's sites in the structure's order. The gradients are calculated with harder PAW data than usual, which can change the gradients at elements other than Bi by about a tenth.", "Spin–orbit coupling is left out, which can move the gradients at and beside Sn and Bi. In our tests it moved some heavy elements' by next to nothing, and Bi's in Bi₂Se₃ by over half."], "caution": "Some of these results are doubtful; see the notes after them.", "structure": {"cell": {"a": 13.485, "b": 14.906, "c": 4.666}, "sites": [["Sr", "2a", 0, 0, 0], ["Sr", "4g", 0.1303, 0.2476, 0], ["Sr", "4g", 0.1413, 0.5622, 0], ["Sn", "4h", 0.2112, 0.89, 0.5], ["Bi", "4g", 0.1204, 0.7955, 0], ["Bi", "4h", 0.068, 0.4026, 0.5], ["Bi", "4h", 0.1664, 0.0828, 0.5]], "relaxed_in": "r²SCAN+rVV10", "starting_structure": "a guess, made by putting other elements into another crystal's structure, and relaxing or resizing it with learned potentials"}, "values": {"sites": {"Sr1": {"Vzz_1e21_V_per_m2": -1.86, "asymmetry": 0.92, "isotope": "87Sr", "quadrupole_coupling_size_MHz": 13.7, "highest_NQR_line_MHz": 2.12}, "Sr2": {"Vzz_1e21_V_per_m2": -1.62, "asymmetry": 0.02, "isotope": "87Sr", "quadrupole_coupling_size_MHz": 11.9, "highest_NQR_line_MHz": 1.99}, "Sr3": {"Vzz_1e21_V_per_m2": 3.4, "asymmetry": 0.39, "isotope": "87Sr", "quadrupole_coupling_size_MHz": 25.1, "highest_NQR_line_MHz": 4.13}, "Sn": {"Vzz_1e21_V_per_m2": -2.33, "asymmetry": 0.08}, "Bi1": {"Vzz_1e21_V_per_m2": -95.6, "asymmetry": 0.49, "Vzz_axis": "at 89° to its shortest bond (to Sn)", "isotope": "209Bi", "quadrupole_coupling_size_MHz": 975, "highest_NQR_line_MHz": 159}, "Bi2": {"Vzz_1e21_V_per_m2": 93.9, "asymmetry": 0.3, "Vzz_axis": "at 14° to its shortest bond (to Sn)", "isotope": "209Bi", "quadrupole_coupling_size_MHz": 959, "highest_NQR_line_MHz": 159}, "Bi3": {"Vzz_1e21_V_per_m2": 84.1, "asymmetry": 0.07, "Vzz_axis": "towards a neighbouring Sn", "isotope": "209Bi", "quadrupole_coupling_size_MHz": 858, "highest_NQR_line_MHz": 143}}}, "ground_state": {"method": "r²SCAN+rVV10", "program": "dft", "energy_above_hull_meV_per_atom": 0, "magnetic_order": "none"}, "notes_on_the_results": {"notes": ["By Löwdin's projections, Bi1's p orbital along the axis of Vzz holds 1.48 electrons, and the two across it 1.02 each on average; Bi2's p orbital along the axis of Vzz holds 0.94 electrons, and the two across it 1.38 each on average; Bi3's p orbital along the axis of Vzz holds 1.00 electrons, and the two across it 1.41 each on average. These counts move charge from anions to cations, so they compare only between sites with like neighbours, and to about 0.03 electron. In our tests such counts followed large changes of a gradient, but not always those of about 10%.", "At Sr1, Sr2, Sr3 and Sn, a coarser mesh of k-points may change the gradient by up to a quarter, or by 0.04 × 10²¹ V/m² where it is small.", "Where the asymmetry is near 1, Vzz's sign and axis say little.", "The remaining notes are on the crystal's structure and ground state.", "The ground state's bands, in r²SCAN+rVV10, touch or overlap only slightly, and that functional can close a real gap.", "Spin–orbit coupling takes the ground state's density of states at the Fermi level from 0.04 to 0.11 per eV per atom."]}, "run_times": {"this_property": ["r²SCAN+rVV10 single point with electric field gradients, 2 runs (26 atoms, 800 eV cutoff): 2.5 min (81 k-points) and 2.6 min (108 k-points) on 16 vCPUs (Intel Xeon).", "r²SCAN+rVV10 single point (26 atoms, 108 k-points): 81 s on 16 vCPUs (Intel Xeon).", "Together these used 1.7 vCPU-hours."]}}